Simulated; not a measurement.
{"step": "Al(hfac)(CH3)* → Al(hfac)* + CH3*", "abbreviations": {"hfac": "hexafluoroacetylacetonate, C5HO2F6"}, "face": "Rh(211)", "about": "Part of a network of reactions for the thermal atomic layer deposition of Rh on itself. The slab was cut from the crystal at rev-vdW-DF2's lattice (a = 3.811 Å), and is 8.4 Å thick, with its lowest 50% of atoms held. It has (111) terraces three atoms wide, between (100) steps. In rev-vdW-DF2's tests of this slab with Cl, CO and an adatom, a finer k-mesh than the energies' moved an energy of adsorption by up to 0.02 eV (1.3%), a wider cell (where the site was the same) by 0.006 eV (0.4%), and more held layers by 0.03 eV (1.7%), where the percentages are of those energies' mean size. The clean slab has no moment in rev-vdW-DF2, but r²SCAN+rVV10 has a magnetic state that is 2 meV an atom lower, which isn't used.", "method": "Plane-wave PAW DFT in our DFT code. rev-vdW-DF2 made the structures and vibrations, from starts that learned potentials proposed, and r²SCAN+rVV10, optB88-vdW and RPBE are single points on those structures. optB88-vdW is close kin to rev-vdW-DF2, so their agreement shows little, and RPBE has no dispersion, so it binds large fragments too weakly. A star marks what is adsorbed. Each fragment is alone in its cell on a clean face, where a film that grows is crowded and rough. Energies are electronic, with no zero-point energy unless they say so. The slab is Rh120, with its lowest 60 atoms held, in a cell of 1.78 nm² by 25 Å, with a dipole correction. Its k-mesh is 2×2 shifted for structures and 2×2 shifted for energies, which are extrapolated from a Gaussian smearing of 0.2 eV. Each energy had a search for lower electronic states. rev-vdW-DF2's also tested for a magnet, and the other methods have spin only where it found one. Wavenumbers are with the slab held still, so by the reduced mass the stretch of a bond to one of its atoms is too low, by up to about half where that atom is much the lighter. Reactants and products are each at their lowest found, and apart, from runs that aren't among those timed here. Atoms count as bonded within 1.22 times the sum of their covalent radii plus 0.1 Å, and hollows of different stacking aren't told apart.", "search": "The learned potential PET-MAD began 18 scans and 40 guesses with the bonds half made, and refined the lowest, which it also tried at 24 other places. Another learned potential climbed from 32 copies of the lowest tops. DFT tried 2 of the lowest paths, and a lower one may exist. Moves between sites and conformers are taken to be faster than the step. One calculator jumped between all these structures, which is the likely cause of any warning on its trajectory's energy.", "known_errors": ["Against 15 barriers of small molecules on Ru, Rh, Ir and NiAl, derived from measurements (three are those of functionals that match molecular beams, one of them RPBE), the mean absolute error was 0.41 eV (46% of the mean size) in rev-vdW-DF2, 0.50 (55%) in r²SCAN+rVV10, 0.35 (39%) in optB88-vdW and 0.16 (18%) in RPBE. On average rev-vdW-DF2 put the 7 from the gas 0.56 eV (77%) too low, the 5 splittings on the surface 0.29 eV (31%) too low and the 3 recombinations 0.28 eV (22%) too high. In rev-vdW-DF2, 29 differences between them of over 0.2 eV (0.87 on average) were 58% off, and 86% had the right sign. So rev-vdW-DF2 missed our pass mark (0.2 eV and 25%, with differences under 50% off and 85% right in sign). RPBE met it. Trends between faces are barely tested. No measured case had a halogen, a precursor or a large ligand, or was on Mo or a silicide.", "In all 26 whole reactions that were checked against tabulated enthalpies (of metal halides, carbonyls and RuO₄), all four methods put the way from the gaseous precursor to the film too far uphill, by a mean 1.6 to 1.9 eV a molecule (47% to 57% of the mean size). Their spread doesn't show this error, and how it's shared among the steps is unknown.", "A random 162 steps were searched again on PET-MAD alone, about three times as hard and from another seed. In rev-vdW-DF2 its top was over 0.1 eV lower (about 14% of a typical barrier) in 24, and that much higher in 11. Only 10 of the lower ones were converged saddles that lead to the products, and those were at most 0.5 eV lower.", "As a test of the program alone, VASP made r²SCAN+rVV10 single points on the same structures for 1099 steps of smaller fragments without spin. Its barriers differed from our DFT code's by a mean 0.004 eV (0.6% of their mean size), and by at most 0.03."], "outcome": "The top is a saddle that was converged on DFT's forces, with a negative curvature along its mode. DFT relaxations from its two sides gave the structures before and after it. Those could stop at 0.05 eV/Å, so either may be a shelf and no true minimum.", "top_above_the_reactants_eV": {"rev-vdW-DF2": 0.04, "r²SCAN+rVV10": 0.07, "optB88-vdW": 0.08, "RPBE": 0.05, "range": "0.04 eV, of values near zero (0.04 eV without RPBE)"}, "reaction_energy_eV": {"rev-vdW-DF2": -0.47, "r²SCAN+rVV10": -0.42, "optB88-vdW": -0.44, "RPBE": -0.54, "range": "0.12 eV, 26% of their mean size (0.05 eV without RPBE)", "signs": "agree"}, "rates": {"about": "By transition-state theory, at kT/h over the highest in free energy of the top and the two sides, with no tunnelling, diffusion or count of equivalent paths. Where two fragments meet, a constant is per site, and is to be multiplied by both coverages. The adsorbate's atoms vibrate harmonically on a rigid slab, with imaginary modes and those under 50 cm⁻¹ raised to that, which understates the entropy of what is loosely bound.", "°C": [200, 300, 400], "forward": {"rev-vdW-DF2_zero_point_change_to_the_top_eV": -0.04, "rev-vdW-DF2_prefactor_over_the_top_at_300_°C_per_s": "5.0e+12", "log10_rate_constant_per_s": {"rev-vdW-DF2": [12.7, 12.7, 12.8], "r²SCAN+rVV10": [12.4, 12.5, 12.5], "optB88-vdW": [12.3, 12.4, 12.4], "RPBE": [12.6, 12.6, 12.7], "range": [0.4, 0.3, 0.4], "range_without_RPBE": [0.4, 0.3, 0.4]}}, "backward": {"rev-vdW-DF2_zero_point_change_to_the_top_eV": -0.01, "rev-vdW-DF2_prefactor_over_the_top_at_300_°C_per_s": "4.5e+12", "log10_rate_constant_per_s": {"rev-vdW-DF2": [7.4, 8.3, 9.0], "r²SCAN+rVV10": [7.6, 8.5, 9.1], "optB88-vdW": [7.2, 8.1, 8.8], "RPBE": [6.5, 7.6, 8.4], "range": [1.1, 0.9, 0.7], "range_without_RPBE": [0.4, 0.4, 0.3]}}}, "in_rev-vdW-DF2": {"apart": {"Al(hfac)(CH3)*": "Al to 5 Rh; C to 1 Rh (×3); C to 2 Rh", "Al(hfac)*": "Al to 3 Rh; C to 1 Rh (×2); C to 2 Rh", "CH3*": "C to 2 Rh; H to 1 Rh"}, "along_the_path": {"before": {"eV_against_the_top_on_the_structures_mesh": -0.04, "parting_Al1–C2_Å": 2.26, "bonded": "Al to 5 Rh; C to 1 Rh (×3); C to 2 Rh"}, "top": {"eV_against_the_top_on_the_structures_mesh": 0.0, "parting_Al1–C2_Å": 2.77, "bonded": "Al to 5 Rh; C to 2 Rh (×2); H to 1 Rh; C to 1 Rh (×2)"}, "after": {"eV_against_the_top_on_the_structures_mesh": -0.48, "parting_Al1–C2_Å": 4.52, "bonded": "Al to 5 Rh; C to 2 Rh (×2); H to 1 Rh; C to 1 Rh (×2)"}}, "at_the_top": {"bonds_to_the_slab_Å": {"Al1–Rh(s)": [2.4, 2.58, 2.69, 2.96, 3.06], "C2–Rh(s)": [2.15, 2.42], "H3–Rh(s)": [1.93], "C7–Rh(s)": [2.11], "C8–Rh(s)": [2.35, 2.42], "C10–Rh(s)": [2.1]}, "own_bonds_Å": {"C2–H3": 1.15, "Al1–O6": 1.82, "O6–C7": 1.35, "C7–C8": 1.47, "C8–C10": 1.47, "Al1–O11": 1.83, "C10–O11": 1.35, "C10–C12": 1.53, "C12–F13": 1.37, "C12–F14": 1.35, "C12–F15": 1.35, "C7–C16": 1.53, "C16–F17": 1.35, "C16–F18": 1.35, "C16–F19": 1.37}, "bader_charge_e": 0.34, "bader_charges_e": {"Al1": 2.2, "C2": -0.27, "O6": -1.24, "C7": 0.58, "C8": -0.13, "C10": 0.58, "O11": -1.24, "C12": 1.74, "F13": -0.63, "F14": -0.61, "F15": -0.64, "C16": 1.74, "F17": -0.61, "F18": -0.64, "F19": -0.63}, "work_function_eV": {"clean": 5.14, "with_it": 5.29}, "d_band_centre_of_the_bonded_atoms_when_clean_eV": -1.74, "largest_move_of_a_slab_atom_Å": 0.24, "wavenumbers_cm-1": "65i 28 36 57 62 65 69 72 87 131 172 186 205 209 224 225 250 280 287 343 372 392 396 406 476 509 533 537 580 605 620 644 659 704 727 755 773 811 876 985 1014 1043 1064 1099 1114 1181 1214 1221 1224 1253 1305 1354 1430 2419 2805 2899 3099", "structure_Å": "Al1 0.00 0.00 0.85; C2 2.55 0.82 1.54; H3 3.20 1.74 1.79; H4 1.72 1.01 2.25; H5 3.11 -0.05 1.95; O6 -0.28 -1.37 2.03; C7 -1.60 -1.59 2.09; C8 -2.56 -0.48 2.04; H9 -3.57 -0.67 2.41; C10 -2.11 0.92 2.06; O11 -0.80 1.22 1.96; C12 -2.84 1.86 3.01; F13 -2.68 3.17 2.65; F14 -2.36 1.75 4.27; F15 -4.17 1.61 3.06; C16 -1.95 -2.76 3.00; F17 -1.55 -2.53 4.27; F18 -3.28 -3.01 3.03; F19 -1.33 -3.91 2.60; Rh(s) -0.54 1.38 -1.39; Rh(s) 0.00 -1.28 -1.39; Rh(s) 1.92 0.50 -0.49; Rh(s) -2.81 0.92 0.08; Rh(s) -2.25 -1.76 0.10; Rh(s) 3.74 2.29 0.02"}}, "notes": ["Whatever has over nine atoms other than H is in a wider cell than the rest. Each energy is taken against its own cell's clean slab."], "run_times": ["a search for a fragment's poses with the learned potential PET-MAD (139 atoms): 2,175 s on 16 vCPUs (Intel Xeon).", "a search for a step's saddles with the learned potential PET-MAD (139 atoms): 1,776 s on 16 vCPUs (Intel Xeon).", "rev-vdW-DF2 search for a saddle and its ends in our DFT code, with the learned potential PET-MAD choosing the steps, 2 runs (139 atoms): 406 to 2,638 s each on 16 vCPUs (AMD EPYC).", "rev-vdW-DF2 relaxation of a slab in our DFT code (120 atoms): 124 s on 16 vCPUs (AMD EPYC).", "rev-vdW-DF2 single point on a slab in our DFT code, with a search for lower electronic states, 3 runs (120 to 139 atoms): 351 to 678 s each on 16 vCPUs (Intel Xeon).", "r²SCAN+rVV10 single point on a slab in our DFT code, with a search for lower electronic states, 2 runs (120 to 139 atoms): 291 to 295 s each on 16 vCPUs (AMD EPYC).", "optB88-vdW single point on a slab in our DFT code, with a search for lower electronic states, 2 runs (120 to 139 atoms): 85 to 110 s each on 16 vCPUs (AMD EPYC).", "RPBE single point on a slab in our DFT code, with a search for lower electronic states, 2 runs (120 to 139 atoms): 163 to 174 s each on 16 vCPUs (Intel Xeon).", "searches for saddles and their ends with a learned potential, and not DFT (139 atoms): 22 s on one shared H100.", "rev-vdW-DF2 force constants of an adsorbate by finite differences in our DFT code, 4 runs (139 atoms): 2,063 to 5,741 s each on 16 vCPUs (AMD EPYC, Intel Xeon)."]}